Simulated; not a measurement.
{"formula": "ErAu2", "space_group": "I4/mmm", "property": "relaxed structure and ground state", "method": {"name": "AM05", "program": "VASP 6.6.1", "in_general": "The crystal is relaxed with density functional theory in VASP, a plane-wave PAW code, using AM05, a GGA functional, with spin. DFT starts from a learned potential's guess (PET-MAD or PET-OMat) where that lies near the starting structure, and from the starting structure too where the guess goes far. A few collinear magnetic orders are tried wherever a moment survives, and the relaxation keeps the starting symmetry unless such an order lowers it. All this is at 0 K, for perfectly ordered crystals, without zero-point energy, spin–orbit coupling, a Hubbard U or long-range dispersion forces. VASP gives the energies, forces and stresses, and our own optimiser moves the atoms and the cell, with the stress corrected for the finite cutoff.", "caveats": ["Holding 4f in the core can leave false steps in formation energy against La and Lu, which keep it in the valence. We haven't measured them in AM05. A frozen 4f shell overstates the lanthanides' contraction. In our r²SCAN tests against measured cells, insulators' volumes were typically 2% too large with Pr or Nd and 1 to 2% too small with Dy to Tm, against 0.5% too large with Y, La or Lu.", "Our PAW files hold the 4f electrons of Er in the core, as those of a trivalent ion, so its 4f moments and levels are left out unless a method treats that shell by name."]}, "notes": ["Er is calculated as trivalent, with its 4f electrons held in the core, so their moment and levels are left out.", "Holding 4f in the core can leave false steps in formation energy against La and Lu, which keep it in the valence. We haven't measured them in AM05. A frozen 4f shell overstates the lanthanides' contraction. In our r²SCAN tests against measured cells, insulators' volumes were typically 2% too large with Pr or Nd and 1 to 2% too small with Dy to Tm, against 0.5% too large with Y, La or Lu."], "structure": {"cell": {"a": 3.645, "c": 8.872}, "sites": [["Er", "2a", 0, 0, 0], ["Au", "4e", 0, 0, 0.3346]], "relaxed_in": "AM05", "starting_structure": "a measured one from the Crystallography Open Database", "before_relaxation": {"space_group": "I4/mmm", "cell": {"a": 3.662, "c": 8.92}, "sites": [["Er", "2a", 0, 0, 0], ["Au", "4e", 0, 0, 0.333]]}}, "values": {"volume_Å3_per_atom": 19.64, "density_g_per_cm3": 15.82, "formation_energy_eV_per_atom": -0.88, "band_gap_eV": 0.0, "magnetic_order_without_4f_moments": "none"}, "measured": ["Measured at an unlisted temperature: a = 3.662 Å and c = 8.920 Å (Atoji, The Journal of Chemical Physics, 1972; COD 1510393). The relaxed volume is 1.5% smaller. In the measured cell, the relaxed fractional coordinates put every atom within 0.02 Å of its measured place."], "notes_on_the_results": {"notes": ["Relaxed ErAu₂: space group I4/mmm, 3 atoms in the primitive cell, 19.64 Å³ per atom, 15.82 g/cm³", "Neighbours: Er has 10 Au at 2.97 Å and 4 Er at 3.64 Å. Au has 5 Au (1 at 2.94 and 4 at 2.98 Å) and 5 Er at 2.97 Å.", "Formation energy: −0.880 eV per atom, from hcp Er (space group P6_3/mmc) and fcc Au (space group Fm-3m).", "Magnetism: no moments. No lower state came from starting with parallel spins. Er's 4f moment is left out, since its 4f electrons are held in the core.", "Band gap (AM05): none, so it is a metal. The density of states at the Fermi level, averaged over about 0.1 eV, is 0.33 per eV per atom."]}, "run_times": {"this_calculation": ["VASP, AM05 single point, 3 runs (3 atoms, light settings): from 11 s (75 k-points, spin-polarised) to 35 s (400 k-points, spin-polarised) on 16 vCPUs, summing to 63 s.", "The learned potential PET-OMat, finite-difference Hessian to precondition DFT's relaxation, 2 runs (3 atoms): 8 to 9 s each on 4 vCPUs (Intel Xeon).", "VASP, AM05 relaxation, 2 runs (3 atoms): 40 s (400 k-points, 4 steps) and 71 s (1,944 k-points, 3 steps) on 16 vCPUs (Intel Xeon).", "VASP, AM05 single point with band energies (3 atoms, 864 k-points, bands at 184 k-points): 41 s on 16 vCPUs (AMD EPYC).", "Together these used 58 vCPU-minutes."]}}